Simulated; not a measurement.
{"formula": "TaV2Sn", "space_group": "P4/mmm", "property": "orbital make-up of the electronic states", "method": {"name": "r²SCAN, with Löwdin's projections of the states", "program": "our DFT code", "known_error": "In our tests on 61 crystals, our DFT code and VASP agreed within 0.05 eV on a centre and 1 point on a share nine times in ten, but another choice of orbitals often changes a share by 10 to 60% of itself, and typically moves a centre by 0.1 eV, or by 0.3 for an early metal's d and 0.7 for a metal's p."}, "notes": ["Our DFT code projects the states on free atoms' orbitals, made orthogonal by Löwdin's method, and our own script averages over energy, so counts and shares are approximate.", "A shell's centre is the mean energy of the middle 80% of its filled states, over all its element's atoms, and its marks are the means around their 10% and 90% points. Its count includes its share of the bonds, so a formally empty shell has one too.", "Energies are from the Fermi level, and states are counted down to −17 eV. A shell may have gaps between its marks, so its centre is a mean and needn't be a level. Weight in a distant band can pull a mark far out, and the centre too.", "Densities of states are of both spins, and are converged to about 5%, except beside narrow peaks and in dips. Those at the Fermi level are averaged over about 0.1 eV, so beside a steep edge they take in its tail.", "The rest of the states lies in shells that aren't named, such as most elements' outer s, or in no orbital, as between the atoms. Most metals' empty p shells aren't projected on, so their neighbours' counts and shares take in part of that weight.", "These states are calculated without spin–orbit coupling, which would split Sn 5p and Ta 5d.", "The remaining notes are on the crystal's structure and ground state.", "r²SCAN can give a metal moments that are too large, or that the real one lacks, and can choose the wrong order."], "values": {"filled_shells": {"Ta 5d": {"electrons_per_atom": 4.2, "centre_eV": -2.14, "lower_mark_eV": -4.5, "upper_mark_eV": -0.8}, "V 3d": {"electrons_per_atom": 4.0, "centre_eV": -1.75, "lower_mark_eV": -3.9, "upper_mark_eV": -0.5}, "Sn 5s": {"electrons_per_atom": 1.3, "centre_eV": -8.81, "lower_mark_eV": -10.1, "upper_mark_eV": -5.8}, "Sn 5p": {"electrons_per_atom": 3.1, "centre_eV": -3.81, "lower_mark_eV": -6.0, "upper_mark_eV": -1.6}}, "states_at_the_fermi_level_per_eV_per_atom": 0.75, "mean_states_per_eV_per_atom_in_ranges_from_the_fermi_level": {"−1.5 to 0 eV": 0.94, "−0.3 to 0 eV": 0.67, "0 to 0.3 eV": 0.68, "0 to 1.5 eV": 0.87}, "shares_at_the_fermi_level_percent": {"V 3d": 73, "Ta 5d": 16, "Sn 5p": 3, "the rest": 9}, "states_at_the_fermi_level_per_eV_per_atom_of_its_element": {"Ta 5d": 0.47, "V 3d": 1.09, "Sn 5s": 0.008, "Sn 5p": 0.082}}, "structure": {"cell": {"a": 4.367, "c": 3.446}, "sites": [["Ta", "1a", 0, 0, 0], ["V", "2e", 0, 0.5, 0.5], ["Sn", "1c", 0.5, 0.5, 0]], "relaxed_in": "r²SCAN", "starting_structure": "a calculated one from the Alexandria database"}, "ground_state": {"method": "r²SCAN", "program": "our DFT code", "energy_above_hull_meV_per_atom": 35, "magnetic_order": "antiferromagnetic"}, "notes_on_the_results": {"notes": ["Within 1.5 eV of the Fermi level the density of states, per eV and atom and averaged over about 0.1 eV, is highest (1.80) at −1.30 eV. It stays above half of that from −2.28 to −0.88 eV, which reaches beyond those 1.5 eV. Within 1.5 eV of the Fermi level it is lowest (0.46) at +0.40 eV."]}, "run_times": {"this_property": ["Our DFT code, r²SCAN single point with density of states (8 atoms, 320 k-points, 2,250-point k-mesh for the density of states, spin-polarised): 18 s on 16 vCPUs (Intel Xeon)."]}}